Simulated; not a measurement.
{"formula": "La2Pd3AlSi4", "space_group": "P-4m2", "property": "surface energy and work function", "of": {"face": "(0 0 1)", "terminations": ["half a plane of La, with Pd at 1.28 Å beneath it as cut", "half a plane of La, with Si at 1.20 Å beneath it as cut"]}, "method": {"name": "r²SCAN on a slab", "program": "dft", "known_error": "In our r²SCAN tests, work functions were 0.2 eV too low on average and up to 0.7 (37 faces of 16 crystals), and five elements' mean surface energies within 21% of measurement; compounds' are untested."}, "notes": ["The surface stress is rough: in our test on one face of a metal, it went from 0.8 to 1.9 N/m with the mesh and the thickness.", "The cut leaves half of one plane on each side, and a face that ends in a whole plane can have very different values.", "The cut breaks 22.4 La–Si (3.22 to 3.28 Å), 16.8 La–Pd (3.25 to 3.40 Å), 5.6 La–Al (3.40 Å) and 5.6 Pd–Si (2.48 Å) bonds per nm², for the two new faces together.", "The slab's two sides differ, so its energy and stress are their means, and any pair of numbers is in the order of the terminations.", "The slab is bare and stoichiometric. A learned potential (PET-OMat) chose its cut and starting positions, from which r²SCAN relaxed it, with its middle held. A reconstruction may have been missed, and no other thickness was tried."], "values": {"mean_surface_energy_J_per_m2": 1.58, "work_function_eV": [1.76, 2.3], "mean_tensile_surface_stress_averaged_over_directions_N_per_m": 1.0, "outer_atoms_move_out_from_slab_middle_A": [{"La": -0.3}, {"La": -0.34}]}, "structure": {"cell": {"a": 4.23, "c": 10.333}, "sites": [["La", "2g", 0, 0.5, 0.2573], ["Pd", "1a", 0, 0, 0], ["Pd", "2g", 0, 0.5, 0.6186], ["Al", "1b", 0.5, 0.5, 0], ["Si", "1c", 0.5, 0.5, 0.5], ["Si", "1d", 0, 0, 0.5], ["Si", "2g", 0, 0.5, 0.859]], "relaxed_in": "r²SCAN", "starting_structure": "a calculated one from the Alexandria database", "slab": {"atoms": 40, "thickness_A": 20.7, "surface_cell": {"a": 5.98, "b": 5.98, "gamma": 90.0}}}, "ground_state": {"method": "r²SCAN", "program": "dft", "energy_above_hull_meV_per_atom": 36, "magnetic_order": "none"}, "notes_on_the_results": {"notes": ["Another cut of this face gives 1.59 J/m², as the mean of its two sides."]}, "run_times": {"this_property": ["The learned potential PET-OMat, first guess at the structure, which DFT may not use (10 atoms): 11 s on 4 vCPUs (AMD EPYC).", "The learned potential PET-OMat, screening and relaxations of candidate slabs, 3 runs (at most 112 atoms): from 28 s (1 face) to 3.3 min (13 faces) on 16 vCPUs, summing to 4.4 min.", "r²SCAN relaxation in a fixed cell, 4 runs (cell with vacuum): from 41 s (20 atoms, 81 k-points, 4 steps) to 2.0 min (40 atoms, 28 k-points, 8 steps) on 16 vCPUs, summing to 4.9 min.", "r²SCAN single point, 8 runs: from 10 s (10 atoms, 1,183 k-points) to 2.1 min (40 atoms, 50 k-points, cell with vacuum) on 16 vCPUs, summing to 7.2 min.", "Together these used 4.4 vCPU-hours.", "These runs were for 4 cuts of its faces together."]}}